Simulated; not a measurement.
{"formula": "BiFeO3", "space_group": "Pnma", "property": "altermagnetism and spin splitting", "method": {"name": "r²SCAN+U (U = 2.5 eV on Fe)", "program": "dft", "known_error": "Its classing of a given order agreed with a second analysis for all 137 antiferromagnets in our tests, and r²SCAN overstated the largest splitting by 40% in the one metal that we set against photoemission (Yang et al., arXiv:2405.12575)."}, "notes": ["A mean splitting is over a k-mesh with points where symmetry allows no splitting, which in our tests made it typically 5% too low, and can hide most of a small one.", "The search can miss an order that alternates from cell to cell, which would be no altermagnet. In our tests on 166 altermagnets that such a search had put below all other sorts of order, a missed one cut that lead by over 25% in a quarter of them, and lay below the altermagnet in two.", "The remaining notes are on the crystal's structure and ground state.", "A real form can lie above another if it is made at high pressure or temperature. DFT can also misrank two forms, as r²SCAN puts rutile above anatase, and hcp Co above bcc.", "In our tests on oxides, the gap in r²SCAN with a U missed measured ones by 0.5 eV on average, and was about as often too wide as too narrow.", "With spin–orbit coupling a gap in r²SCAN+U is usually too narrow, so it needn't be nearer the real one than the gap without.", "r²SCAN+U can choose the wrong magnetic order, or give one to a crystal that really has none."], "values": {"is_altermagnet": true, "largest_spin_moment_within_a_sphere_μB": 3.95, "wave_type": "d", "mean_splitting_in_the_top_1_eV_of_filled_states_eV": 0.032, "mean_splitting_in_the_bottom_1_eV_of_empty_states_eV": 0.015, "largest_splitting_in_those_filled_states_eV": 0.201, "is_clearly_below_other_sorts_of_order": true, "best_other_order_less_best_altermagnet_meV_per_magnetic_atom": 27}, "measured": ["Measured on BiFeO3 (rhombohedrally distorted perovskite, R3c): ordered moment 4.11 μB (single crystal, for Fe).", "Measured on FeBiO3 (R3c): ordered moment 3.9 μB (for Fe, give or take 0.2, including the spin that spreads onto neighbouring oxygen, at 5 K, by inelastic neutron scattering, on a single crystal).", "Measured on BiFeO3 (R3c): ordered moment 3.8 μB (for Fe, approximate)."], "structure": {"cell": {"a": 5.663, "b": 7.81, "c": 5.437}, "sites": [["Bi", "4c", 0.0484, 0.25, 0.4916], ["Fe", "4a", 0, 0, 0], ["O", "4c", 0.4719, 0.25, 0.5961], ["O", "8d", 0.1989, 0.5462, 0.6946]], "relaxed_in": "r²SCAN+U (U = 2.5 eV on Fe)", "starting_structure": "a calculated one from the Materials Project"}, "ground_state": {"method": "r²SCAN+U", "program": "dft", "energy_above_hull_meV_per_atom": 23, "magnetic_order": "antiferromagnetic"}, "notes_on_the_results": {"notes": ["In the calculated order, spins are opposed in all of the Fe–Fe pairs at 3.91 Å and in all at 3.93 Å. The real crystal's pattern can be another.", "It is an altermagnet, of d-wave type. No translation or inversion takes one spin's atoms to the other's, but a twofold screw rotation does. So the two spins' bands are split, with a sign that changes across two surfaces through Γ. Of the orders that were searched, the best that isn't an altermagnet lies 27 meV per Fe higher. That compares the best order of each sort on the structure and k-points of the search's rougher runs, and so leaves out what each gains by relaxing.", "The splittings leave out spin–orbit coupling, and are between each band and the same band of the other spin at its k-point. The largest splitting found in the top 1 eV of the filled states is 0.20 eV, between −1.04 and −0.84 eV from the valence top, at a point near k = (0, 0.33, 0.17). Bands are paired in order of energy, which understates a splitting where they cross. Here k is in the reciprocal axes of the conventional cell.", "The remaining notes are on the crystal's structure and ground state.", "Another structure of this formula, a measured one (COD 2102909) in space group R3c, lies 19 meV per atom below the crystal."]}}